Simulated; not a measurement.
{"formula": "Ba2GeSb4S10", "space_group": "P4_2/mbc", "property": "point defect", "of": {"defect": "Sb vacancy", "site": ["Sb", "8h", 0.1309, 0.4126, 0]}, "method": {"name": "r²SCAN+rVV10 supercell at one k-point, searched from several starting structures in PBEsol, corrected for its size, and set against HSE06's band edges", "program": "VASP 6.6.1, with our DFT code for the band edges and the permittivity, and pydefect 0.10.1 for the correction"}, "notes": ["Charges from +1 to −3 were calculated, in a supercell of 68 atoms whose images lie 11.4 Å apart. There, at one mean-value k-point, away from Γ, VASP relaxed 28 defect structures with PBEsol, and then, with r²SCAN+rVV10, the best at each charge that the defect held. A relaxation stops, often at its first step in the second functional, once it is predicted to gain under 4 meV more in the first or 8 meV in the second, and that gain is counted. One that runs out of steps may have up to 50 meV left. The size correction (after Kumagai and Oba) uses a static permittivity of 18 to 26 by axis. Of two sites it is on the one that is lowest at a charge of −3, by 0.57 eV in PBEsol. Its other charges were started only there, and on another site its levels may differ.", "At a charge of −1 or above, the vacancy's holes can bond the anions around it in many ways. So further starting structures brought those anions together, or moved one towards the empty site. The most promising new structures, if any, were also relaxed in r²SCAN+rVV10, and count where it finds them clearly lower. A still lower one isn't ruled out.", "Only the nearest neighbours are listed, so longer bonds may be left out.", "The remaining notes are on the crystal's structure and ground state.", "The gap in r²SCAN+rVV10 is typically 20 to 30% too narrow, by our tests."], "caution": "Some of these results are doubtful; see the notes after them.", "structure": {"cell": {"a": 11.393, "c": 13.569}, "sites": [["Ba", "8g", 0.2334, 0.7334, 0.25], ["Ge", "4b", 0, 0, 0.25], ["Sb", "8h", 0.039, 0.845, 0], ["Sb", "8h", 0.1309, 0.4126, 0], ["S", "8h", 0.2306, 0.7437, 0], ["S", "16i", 0.0192, 0.1531, 0.3492], ["S", "16i", 0.021, 0.3185, 0.1335]], "relaxed_in": "r²SCAN+rVV10", "starting_structure": "a measured one from the Crystallography Open Database"}, "values": {"host_band_gap_eV": 1.85, "stable_charges": [1, -1, -3], "further_charges_may_be_stable": true, "transition_levels": [{"charges": "+1/-1", "above_valence_band_eV": 0.94, "below_conduction_band_eV": 0.92}, {"charges": "-1/-3", "above_valence_band_eV": 1.07, "below_conduction_band_eV": 0.79}], "formation_energy_with_fermi_level_at_valence_band_top_eV": {"+1": -0.06, "0": 1.32, "-1": 1.82, "-2": 3.5, "-3": 3.95}, "formation_energy_with_fermi_level_in_mid_gap_eV": 0.87, "growth_for_these_energies": {"favours_the_defect": "most", "chemical_potentials_from_elements_at_0_K_eV": {"Sb": -0.85}, "in_equilibrium_with": ["elemental S", "solid Ba₂GeS₄ (structure by analogy)"]}, "opposite_growth": {"chemical_potentials_from_elements_at_0_K_eV": {"Sb": 0.0}, "in_equilibrium_with": ["elemental Sb"], "adds_to_formation_energy_eV": 0.85}, "capture_of_a_carrier": {"charge_before": 0, "captures": "electron", "zero_phonon_line_eV": 1.36, "relaxation_energy_eV": 0.68, "mean_phonon_energy_meV": 22, "huang_rhys_factor": 31.6, "classical_barrier_to_nonradiative_capture_eV": 0.17, "emission_peak_if_radiative_eV": 0.67, "emission_width_at_300_K_eV": 0.45}}, "ground_state": {"method": "r²SCAN+rVV10", "program": "our DFT code", "energy_above_hull_meV_per_atom": 0, "magnetic_order": "none"}, "notes_on_the_results": {"notes": ["Aligned by the mean electrostatic potential, HSE06's valence-band top lies 0.27 eV below r²SCAN+rVV10's, and its conduction-band bottom 0.18 eV above r²SCAN+rVV10's, whose gap is 1.41 eV with the supercell's settings. These values leave out spin–orbit coupling, which hardly changes the ground state's gap. Unless it is said below, a deep level stays put while those edges move, so its depth changes by that edge's shift.", "The level (+1/−1) takes more than one electron at once (negative U), and there the charge 0 lies 0.44 eV higher. The level (−1/−3) takes more than one electron at once (negative U), and there the charge −2 lies 0.61 eV higher.", "At a charge of −3, one Sb atom nearby moves 1.0 Å, to lie between two empty sites, and then has 3 S at 2.41 to 2.60 Å. At a charge of −1, one S atom nearby moves 1.4 Å towards the site, and then has 1 S at 2.09 Å. At a charge of +1, one S atom nearby moves 2.2 Å, into the empty site, and then has 2 S at 2.07 to 2.09 Å.", "At a charge of 0 the defect can capture an electron from the conduction-band bottom, which frees 1.36 eV. The atoms then move, by 5.6 amu^½ Å in mass-weighted distance, and give 0.68 eV to phonons, so the emission peaks at 0.67 eV. Of that relaxation, 0.14 eV is the correction for the cell's size, mostly for the ions' polarisation beyond it. The motion and its forces are only those within the cell. By the forces that set off that motion, the phonons' mean energy is 22 meV, and so the Huang–Rhys factor is 32. That makes the band 0.29 eV wide at half its height in the cold, and 0.45 eV at 300 K. The two states' parabolas cross 0.17 eV up, which is the classical barrier to capture without light. Any error in HSE06's gap passes into these energies. This capture is at the level (0/−1), 0.50 eV above the valence-band top and 1.36 eV below the conduction-band bottom. That isn't among the levels above, since the state at a charge of 0 misses being stable by 0.44 eV where it comes nearest. In that state, with one unpaired electron and 66% of the atoms' spin on two S, one S atom nearby moves 1.6 Å towards the site, and then has 1 S at 2.06 Å. Stiff modes rule the phonons' mean energy, so the Huang–Rhys factor is a lower bound. The electron is taken from its band's edge, though by this method it first traps itself in this crystal, by perhaps 0.22 eV, which would lower the zero-phonon line by as much. In our tests in GaN, this method's emission peaks were 0.15 to 0.9 eV too low.", "With the Fermi level at the conduction-band bottom, Ge on Sb's site and a distant vacancy of Ge together cost 1.3 eV less, so there this vacancy may turn into such a pair.", "With the Fermi level less than 0.06 eV above the valence-band top, or less than 0.54 eV below the conduction-band bottom, its energy is below zero, so it would form until it had pushed the Fermi level back."], "on_the_method": {"known_error": "This sort of defect wasn't checked systematically, but donors' levels deeper than 0.1 eV were 0.4 eV from measured ones on average, and anion vacancies' 0.6 eV; formation energies were 0.5 eV off for Schottky and Frenkel pairs, nearly all in halides, and a like calculation of neutral oxygen vacancies was 0.8 eV off."}}, "run_times": {"this_property": ["Our DFT code, r²SCAN single point, 2 runs (68 atoms): 13 s (8 k-points) and 27 s (36 k-points) on 16 vCPUs (AMD EPYC).", "Our DFT code, r²SCAN single point with band energies, 3 runs (68 atoms): from 19 s (8 k-points, bands at 3 k-points) to 44 s (8 k-points, bands at 21 k-points) on 16 vCPUs (AMD EPYC), summing to 94 s.", "Our DFT code, HSE06 single point (68 atoms, 2 k-points): 6.5 min on 32 vCPUs (AMD EPYC).", "Our DFT code, r²SCAN DFPT Γ-point phonons, permittivity and Born charges with their ground state (68 atoms, 3×3×3 k-mesh, further k-points of its own for the field's response): 12 min on 16 vCPUs (AMD EPYC).", "pydefect, finite-size charge corrections, 32 runs: 2 to 4 s each on 4 vCPUs, summing to 80 s.", "Its runs, timed or not, include those on the perfect crystal, and any on an element, but not those behind its hull of competing phases."]}}